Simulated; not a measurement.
{"formula": "BaFeN3", "space_group": "Pmc2_1", "property": "relaxed structure and formation energy", "method": {"name": "r²SCAN", "program": "dft", "known_error": "On compounds other than oxides and halides in our tests, it missed measured formation enthalpies by 0.06 eV per atom and volumes by 1.6% on average. Its competing phases and elements may have used any of our builds. Put on one zero, their energies agreed within 0.13 meV per atom in nine of ten, but about one magnetic run in fifty ended in another state."}, "notes": ["A learned potential took the relaxation's first steps, and DFT finished it. No distortion of lower symmetry was looked for, except any that an order of spins or orbitals brings, so the crystal may be unstable against one.", "The hull is built from a list of measured and predicted phases of these elements, in the same method. Most of those were relaxed by a learned potential and then loosely by DFT, which in a few left the potential's cell as it was.", "In our tests the cohesive energies of 22 transition metals missed by 0.4 eV per atom on average, and a compound carries its elements' errors in proportion.", "A label such as N1 counts that element's sites, in the structure's order.", "The formation energy is relative to bcc Ba, ferromagnetic bcc Fe and N₂ molecules.", "Its gap is called direct or indirect in the zone of the magnetic cell, which is twice as large as the crystal's primitive cell and folds its bands.", "r²SCAN can choose the wrong magnetic order, or give one to a crystal that really has none."], "caution": "Some of these results are doubtful; see the notes after them.", "values": {"formation_energy_eV_per_atom": -0.431, "energy_above_hull_meV_per_atom": 109, "cohesive_energy_eV_per_atom": 4.64, "band_gap_eV": 0.64, "gap_is_direct": false, "least_direct_gap_eV": 0.71, "density_g_per_cm3": 4.45, "volume_Å3_per_atom": 17.54, "magnetic_order": "antiferromagnetic", "kind_of_order_is_decided_in_this_method": true, "net_moment_μB_per_formula_unit": 0.0, "dimensions_of_bonding": 3, "is_polar": true, "nearest_neighbours_Å": {"N–N": 1.17, "Fe–N": 1.72, "Ba–N": 2.94}, "neighbours": {"Ba": "8 N (4 at 2.94, 2 at 2.98 and 2 at 3.34 Å) and 2 Fe at 3.27 Å [distorted BaN₈ cube; 4 more N at 3.83 to 3.85 Å]", "Fe": "3 N (1 at 1.72, 1 at 1.73 and 1 at 1.77 Å) [FeN₃ trigonal plane]", "N1": "2 Fe at 1.72 and 1.77 Å (178° apart) and 4 Ba (2 at 2.94 and 2 at 2.98 Å)", "N2": "1 N at 1.17 Å, 1 Fe at 1.73 Å (N–N–Fe 171°) and 2 Ba at 3.34 Å", "N3": "1 N at 1.17 Å and 2 Ba at 2.94 Å"}, "shortest_distances_of_other_pairs_Å": {"Fe–Fe": 3.49}, "lowest_mixture_of_other_formulas": [{"formula": "BaN2", "space_group": "C2/c", "share_of_atoms": 0.6, "formation_energy_eV_per_atom": -0.68, "structure_is_from": "the Materials Project"}, {"formula": "FeN", "space_group": "F-43m", "share_of_atoms": 0.4, "formation_energy_eV_per_atom": -0.15, "structure_is_from": "the Materials Project"}], "energy_above_that_mixture_meV_per_atom": 37}, "structure": {"cell": {"a": 4.003, "b": 7.531, "c": 5.818}, "sites": [["Ba", "2a", 0, 0.2154, 0], ["Fe", "2b", 0.5, 0.1276, 0.4872], ["N", "2b", 0.5, 0.0054, 0.7363], ["N", "2b", 0.5, 0.3523, 0.4243], ["N", "2b", 0.5, 0.4927, 0.914]], "relaxed_in": "r²SCAN", "before_relaxation": {"source": "a calculated one from the Alexandria database", "space_group": "Pmc2_1", "cell": {"a": 4.068, "b": 7.581, "c": 5.843}, "sites": [["Ba", "2a", 0, 0.216, 0], ["Fe", "2b", 0.5, 0.1246, 0.4937], ["N", "2b", 0.5, 0.0021, 0.7402], ["N", "2b", 0.5, 0.35, 0.4453], ["N", "2b", 0.5, 0.4943, 0.9434]]}}, "notes_on_the_results": {"notes": ["Through its 8 N, Ba shares faces with 2 Ba, edges with 2 Ba and 4 Fe, and corners with 4 Ba and 2 Fe. Through its 3 N, Fe shares edges with 4 Ba, and corners with 2 Ba and 2 Fe (Fe–N–Fe 178°).", "The crystal lies 109 meV per atom above another structure of this formula, one from Alexandria in space group Cmcm. That structure has a formation energy of −0.540 eV per atom and 15.2 Å³ per atom, and is listed with 10 atoms in its primitive cell. On its own mesh of k-points, that structure's gap is 0.4 eV in r²SCAN (a full calculation may find another magnetic order, and a gap that differs by about 1 eV).", "Without a U, the gap in r²SCAN of a compound with moments on an open d shell can be several times too narrow."]}, "run_times": {"relaxation_and_ground_state": ["The learned potential PET-OMat, first guess at the structure, which DFT may not use (10 atoms): 9 s on 4 vCPUs (AMD EPYC).", "r²SCAN single point, 10 runs (10 atoms): from 14 s (200 k-points, light settings) to 37 s (540 k-points) on 4 vCPUs (AMD EPYC), summing to 3.3 min.", "r²SCAN single point, 15 runs (spin-polarised): from 11 s (10 atoms, 168 k-points, light settings) to 17 s (20 atoms, 120 k-points) on 16 vCPUs (AMD EPYC), summing to 3.3 min.", "r²SCAN relaxation, 11 runs (spin-polarised): from 22 s (20 atoms, 54 k-points, 8 steps) to 37 s (10 atoms, 224 k-points, 10 steps) on 16 vCPUs (AMD EPYC), summing to 5.3 min.", "r²SCAN single point with band energies, 3 runs (20 atoms, 120 k-points, spin-polarised): from 26 s (bands at 24 k-points) to 44 s (bands at 104 k-points) on 16 vCPUs (AMD EPYC), summing to 97 s.", "Together these used 3.0 vCPU-hours."]}}